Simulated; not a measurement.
{"material": "amorphous SiO₂/largely crystalline HfO₂ with an oxide layer of 75% La and 25% Ac", "family": "dipole layers between amorphous silica and largely crystalline hafnia", "design": {"dopant": "Ac", "codopant": "La", "share": 75}, "added_cations_1e14_per_cm2": {"Ac": 1.81, "La": 5.44}, "method": "Learned potentials made this structure. NEP89 quenched the two films, and PET-MAD relaxed them, and then, with every mass set to 25 u, melted the middle of the stack at 5000 K, held it at 3200 K for 4.5 ps, cooled it to 1400 K in 9 ps and then to 100 K, and relaxed it. r²SCAN at 500 eV (PAW, Γ point, dipole correction) then relaxed it for up to 12 steps, towards 0.12 eV/Å. Atoms tagged 0 stayed where the potentials put them, and those tagged 2 moved as one body. The undoped stacks' and crystalline oxides' values were calculated beforehand in the DFT code, with the same PAW files. A threshold shift is the vacuum step of a blank, which is the same stack with a layer of HfO₂, less this stack's.", "check_against_measurements": "This method missed its check: for six elements, differences between mean shifts were 0.32 V off, where 0.25 was allowed and predicting no change gives 0.44. That supports a large change's direction, and not its size. The other quantities are unchecked. No measured shift was compared for Ac.", "limits": "There is no silicon channel, gate metal or fixed charge, and the layer was put at the interface by hand. The potentials have no explicit long-range electrostatics. PET-MAD's energies favour large dipoles more than r²SCAN's do, so it probably exaggerates differences between layers. The slab's free faces can set its gap. The melt's height is fixed by an assumed volume for each oxide, which the added thickness mostly repeats.", "note": "This is one small glass. Its step scatters from glass to glass by 0.6 to 1.2 V, depending on the layer, so only the mean of many is a prediction. A state's shares are as the DFT code divides it among the atoms, and another division would give other shares.", "zero_of_the_shifts": "The blank only adds HfO₂ to HfO₂, which should shift nothing, yet its vacuum step lies 0.26 ± 0.05 V from that of the stack with no layer, for an unknown cause. So the zero of these shifts is unsure by about that much, and those from the blank were mostly more negative than the measured ones.", "threshold_shift_of_all_cells_V": {"mean": -0.598, "standard_error": 0.068, "cells": 128, "mean_from_the_stack_with_no_layer": -0.333}, "r2SCAN": {"vacuum_step_hafnia_less_silica_eV": -0.286, "slab_gap_eV": 4.162, "highest_filled_state_shares": {"Si": 0.0, "O": 0.93, "Hf": 0.04, "La": 0.02, "Ac": 0.0}, "lowest_empty_state_shares": {"Si": 0.16, "O": 0.67, "Hf": 0.03, "La": 0.1, "Ac": 0.04}, "threshold_shift_V": -1.194, "largest_force_left_eV_per_angstrom": 0.081, "dopants": {"Ac": {"effective_coordination_number": 5.44, "oxygen_bond_angstrom": 2.523, "share_of_its_oxygens_on_Si": 0.42, "share_of_its_oxygens_on_Hf": 0.5}, "La": {"effective_coordination_number": 5.1, "oxygen_bond_angstrom": 2.394, "share_of_its_oxygens_on_Si": 0.27, "share_of_its_oxygens_on_Hf": 0.69}}, "Si_O_Si_bridges": 43, "oxygens_on_one_Si": 10, "O_O_bonds": 0}, "structure_from_the_learned_potentials": {"cell_angstrom": [10.5, 10.5, 30.0], "elements": "Si O Si O O O O O O Si O O Si O O O Si O O O Si O O O Si O O O O O Si O Si Si Si Si Si Si O O O O O Si Si O O O Si O O Si O Si Si O O Si O Si O O O O Si O O O O O Si O O Hf O O O O O O O O Hf Hf O Hf O O Hf O O O O O O O O O Hf Hf Hf Hf Hf Hf Hf O Hf O O O O O Hf Hf Hf Hf O O O Hf O O O Hf O O O Hf O O O O O Hf Hf O O O O Hf O Hf O O O La O La Ac O O O Ac O O La La O O O La La O O", "tags": "00101001100001000111111100000101000011100011011011010110011001000110111021122122111211212121211222121211122111121121221122221122221212211212122111111111111111111111", "positions_angstrom": [[4.132, 8.754, 6.171], [2.688, 8.373, 5.47], [0.313, 1.219, 14.137], [7.721, 10.191, 6.533], [0.459, 2.207, 15.375], [3.812, 10.216, 6.779], [1.936, 1.716, 6.29], [4.082, 2.95, 10.353], [4.511, 0.084, 10.327], [5.612, 3.394, 6.883], [0.353, 2.418, 8.38], [10.269, 0.332, 6.886], [8.254, 7.881, 8.707], [9.342, 2.878, 10.566], [8.756, 3.938, 8.142], [3.432, 5.638, 8.59], [9.342, 2.672, 8.973], [2.296, 1.173, 11.106], [0.793, 4.268, 11.738], [6.46, 3.038, 11.155], [4.15, 9.065, 10.853], [5.688, 5.423, 10.299], [8.978, 4.216, 12.917], [1.539, 6.289, 10.309], [0.407, 1.832, 6.841], [3.043, 1.366, 8.559], [9.001, 9.326, 8.69], [4.945, 4.82, 6.46], [0.233, 7.231, 5.791], [0.31, 6.812, 12.652], [9.237, 6.753, 6.23], [3.37, 8.117, 9.831], [8.638, 3.799, 6.515], [2.546, 6.866, 9.215], [3.883, 5.871, 7.035], [1.753, 7.31, 6.317], [1.306, 5.828, 11.871], [7.984, 4.423, 14.179], [6.517, 3.932, 13.641], [9.83, 2.774, 6.014], [2.514, 5.866, 6.139], [5.71, 3.415, 8.488], [10.321, 1.972, 12.735], [1.896, 10.475, 12.119], [7.04, 8.724, 6.314], [7.724, 8.623, 13.667], [0.516, 9.774, 11.739], [8.46, 1.379, 8.495], [5.488, 3.761, 10.065], [1.737, 0.492, 13.684], [4.424, 7.41, 7.06], [6.38, 6.786, 10.925], [5.634, 8.903, 5.509], [7.048, 7.178, 13.837], [9.991, 3.379, 11.991], [9.16, 6.843, 7.853], [8.917, 5.226, 5.802], [3.534, 1.43, 10.096], [7.742, 7.336, 10.139], [3.354, 1.25, 6.991], [6.888, 8.104, 7.835], [2.676, 5.842, 12.75], [7.098, 3.296, 6.218], [4.581, 2.198, 6.479], [8.854, 0.055, 7.645], [8.024, 8.344, 16.698], [9.67, 0.078, 14.288], [1.863, 7.658, 7.937], [7.921, 6.016, 14.674], [5.495, 8.17, 11.135], [6.178, 2.521, 12.729], [8.114, 7.74, 5.567], [9.263, 1.515, 24.476], [7.104, 1.468, 18.713], [3.001, 9.098, 16.003], [6.454, 1.513, 24.526], [9.264, 5.018, 24.474], [8.734, 1.138, 17.151], [1.524, 3.264, 22.715], [4.02, 8.514, 24.477], [5.083, 5.288, 19.842], [8.056, 4.954, 20.887], [4.483, 7.727, 16.103], [0.058, 10.262, 24.103], [5.395, 0.488, 19.205], [4.196, 3.461, 20.406], [4.014, 1.52, 24.472], [8.549, 8.473, 20.899], [7.892, 1.515, 23.003], [10.299, 7.357, 18.72], [4.055, 6.763, 22.517], [2.885, 0.036, 18.721], [9.27, 8.516, 24.477], [2.852, 5.002, 20.902], [3.146, 2.911, 18.797], [4.011, 5.018, 24.478], [6.453, 5.013, 24.527], [4.049, 3.271, 22.517], [9.388, 6.889, 17.012], [5.308, 6.764, 24.103], [6.656, 8.409, 18.333], [2.643, 5.015, 23.001], [9.439, 3.399, 20.398], [9.225, 6.567, 20.33], [3.806, 6.784, 20.301], [6.774, 3.265, 22.714], [0.061, 6.764, 24.099], [0.124, 1.76, 20.77], [5.612, 9.385, 16.845], [8.069, 1.495, 20.738], [0.33, 10.286, 19.191], [9.3, 3.263, 22.52], [9.637, 2.88, 16.824], [1.552, 1.48, 19.44], [7.891, 5.015, 23.003], [4.106, 10.106, 20.354], [9.303, 10.263, 22.519], [1.205, 5.015, 24.524], [5.934, 2.957, 19.57], [9.255, 10.331, 20.4], [1.204, 1.513, 24.53], [6.46, 8.516, 24.529], [6.778, 10.263, 22.711], [5.304, 3.265, 24.101], [8.421, 3.253, 18.602], [7.179, 1.283, 13.032], [6.779, 6.766, 22.716], [5.311, 10.263, 24.101], [1.528, 10.265, 22.715], [4.054, 10.261, 22.52], [6.198, 1.76, 16.91], [9.304, 6.766, 22.517], [3.082, 6.324, 15.584], [2.647, 8.516, 23.003], [2.64, 1.515, 23.004], [5.22, 8.34, 19.895], [8.292, 3.535, 15.457], [1.53, 6.766, 22.709], [2.778, 8.551, 20.852], [0.054, 3.263, 24.103], [5.544, 6.798, 17.483], [7.896, 8.515, 23.004], [1.211, 8.513, 24.526], [0.017, 5.004, 20.105], [7.813, 10.018, 18.97], [1.678, 7.824, 14.195], [4.645, 2.378, 13.141], [4.077, 1.235, 16.916], [8.736, 10.134, 12.078], [10.1, 4.988, 16.865], [6.888, 6.419, 12.397], [0.346, 7.785, 16.064], [2.055, 4.767, 17.514], [7.875, 6.65, 18.728], [5.557, 7.265, 14.478], [4.023, 4.459, 14.147], [7.588, 10.428, 15.619], [3.068, 1.488, 20.914], [3.14, 9.341, 12.147], [0.639, 2.74, 18.199], [1.575, 8.7, 17.964], [6.532, 4.759, 18.223], [2.858, 6.833, 18.556], [3.494, 3.42, 16.045]]}, "structure_after_r2SCAN": {"cell_angstrom": [10.5, 10.5, 30.0], "elements": "Si O Si O O O O O O Si O O Si O O O Si O O O Si O O O Si O O O O O Si O Si Si Si Si Si Si O O O O O Si Si O O O Si O O Si O Si Si O O Si O Si O O O O Si O O O O O Si O O Hf O O O O O O O O Hf Hf O Hf O O Hf O O O O O O O O O Hf Hf Hf Hf Hf Hf Hf O Hf O O O O O Hf Hf Hf Hf O O O Hf O O O Hf O O O Hf O O O O O Hf Hf O O O O Hf O Hf O O O La O La Ac O O O Ac O O La La O O O La La O O", "tags": "00101001100001000111111100000101000011100011011011010110011001000110111021122122111211212121211222121211122111121121221122221122221212211212122111111111111111111111", "positions_angstrom": [[4.132, 8.754, 6.171], [2.688, 8.373, 5.47], [0.475, 1.077, 14.002], [7.721, 10.191, 6.533], [0.599, 2.144, 15.171], [3.812, 10.216, 6.779], [1.936, 1.716, 6.29], [4.149, 2.904, 10.361], [4.616, 0.03, 10.192], [5.612, 3.394, 6.883], [0.353, 2.418, 8.38], [10.269, 0.332, 6.886], [8.254, 7.881, 8.707], [9.341, 2.85, 10.557], [8.756, 3.938, 8.142], [3.432, 5.638, 8.59], [9.342, 2.672, 8.973], [2.418, 1.082, 11.091], [0.866, 4.135, 11.649], [6.568, 2.989, 11.086], [4.285, 9.024, 10.786], [5.736, 5.379, 10.248], [9.15, 3.978, 13.033], [1.493, 6.248, 10.234], [0.407, 1.832, 6.841], [3.043, 1.366, 8.559], [9.001, 9.326, 8.69], [4.945, 4.82, 6.46], [0.233, 7.231, 5.791], [0.407, 6.637, 12.64], [9.237, 6.753, 6.23], [3.397, 8.087, 9.84], [8.638, 3.799, 6.515], [2.546, 6.866, 9.215], [3.883, 5.871, 7.035], [1.753, 7.31, 6.317], [1.368, 5.694, 11.783], [8.069, 4.274, 14.2], [6.644, 3.749, 13.589], [9.83, 2.774, 6.014], [2.514, 5.866, 6.139], [5.71, 3.415, 8.488], [10.5, 1.778, 12.566], [2.114, 10.37, 12.114], [7.04, 8.724, 6.314], [7.86, 8.462, 13.525], [0.809, 9.54, 11.747], [8.46, 1.379, 8.495], [5.546, 3.721, 10.068], [1.949, 0.422, 13.649], [4.424, 7.41, 7.06], [6.453, 6.708, 10.895], [5.634, 8.903, 5.509], [7.152, 7.044, 13.775], [10.089, 3.231, 11.967], [9.16, 6.843, 7.853], [8.917, 5.226, 5.802], [3.624, 1.382, 10.072], [7.827, 7.29, 10.135], [3.354, 1.25, 6.991], [6.888, 8.104, 7.835], [2.81, 5.703, 12.532], [7.098, 3.296, 6.218], [4.581, 2.198, 6.479], [8.854, 0.055, 7.645], [8.332, 8.176, 16.488], [9.879, -0.089, 14.17], [1.863, 7.658, 7.937], [8.049, 5.89, 14.588], [5.606, 8.108, 11.036], [6.369, 2.356, 12.634], [8.114, 7.74, 5.567], [9.637, 1.306, 24.202], [7.395, 1.255, 18.474], [3.256, 8.916, 15.817], [6.828, 1.304, 24.252], [9.638, 4.808, 24.199], [8.985, 0.972, 16.908], [1.898, 3.055, 22.44], [4.394, 8.304, 24.203], [5.428, 5.075, 19.615], [8.459, 4.736, 20.613], [4.637, 7.452, 16.13], [0.432, 10.053, 23.828], [5.722, 0.274, 19.026], [4.501, 3.264, 20.135], [4.388, 1.311, 24.198], [8.92, 8.253, 20.618], [8.266, 1.306, 22.729], [10.724, 7.032, 18.438], [4.429, 6.554, 22.243], [3.183, -0.158, 18.496], [9.644, 8.307, 24.202], [3.176, 4.843, 20.586], [3.369, 2.715, 18.576], [4.385, 4.808, 24.203], [6.827, 4.804, 24.253], [4.423, 3.062, 22.243], [9.676, 6.693, 16.75], [5.682, 6.555, 23.829], [7.004, 8.177, 18.134], [3.017, 4.806, 22.727], [9.843, 3.16, 20.119], [9.617, 6.335, 20.075], [4.2, 6.605, 20.015], [7.148, 3.055, 22.439], [0.435, 6.555, 23.824], [0.495, 1.501, 20.62], [5.842, 9.127, 16.743], [8.418, 1.303, 20.475], [0.597, 10.146, 18.888], [9.674, 3.054, 22.245], [9.847, 2.738, 16.662], [1.856, 1.286, 19.231], [8.265, 4.806, 22.728], [4.42, 9.893, 20.107], [9.677, 10.054, 22.245], [1.579, 4.806, 24.25], [6.19, 2.736, 19.26], [9.571, 10.13, 20.139], [1.578, 1.304, 24.256], [6.834, 8.307, 24.254], [7.152, 10.054, 22.437], [5.678, 3.056, 23.826], [8.685, 3.047, 18.411], [7.426, 1.16, 12.866], [7.153, 6.556, 22.442], [5.685, 10.054, 23.827], [1.902, 10.056, 22.44], [4.428, 10.052, 22.246], [6.445, 1.47, 16.664], [9.678, 6.557, 22.242], [3.296, 6.067, 15.399], [3.021, 8.306, 22.729], [3.014, 1.306, 22.729], [5.598, 8.137, 19.725], [8.264, 3.518, 15.588], [1.904, 6.557, 22.435], [3.097, 8.318, 20.576], [0.428, 3.054, 23.829], [5.989, 6.549, 17.273], [8.27, 8.306, 22.73], [1.585, 8.304, 24.252], [0.421, 4.781, 19.867], [8.126, 9.823, 18.726], [1.977, 7.654, 14.012], [4.844, 2.107, 13.017], [4.328, 0.978, 16.67], [8.974, 9.914, 11.952], [10.392, 4.801, 16.599], [6.946, 6.274, 12.342], [0.61, 7.631, 15.83], [2.249, 4.642, 17.45], [8.278, 6.449, 18.488], [5.694, 7.165, 14.436], [4.053, 4.172, 13.97], [7.783, 10.206, 15.445], [3.407, 1.28, 20.661], [3.415, 9.322, 12.151], [0.761, 2.588, 18.152], [1.82, 8.551, 17.718], [6.903, 4.548, 17.97], [3.431, 6.827, 18.132], [3.62, 3.166, 15.86]]}, "run_times": ["melt and quench of 2 cells with the learned potential PET-MAD, 64 runs (164 atoms): 1,995 to 6,386 s each on 4 vCPUs (AMD EPYC, Intel Xeon).", "r²SCAN relaxation, 128 runs (164 atoms): 280 to 3,078 s each on 16 vCPUs (AMD EPYC, Intel Xeon).", "HSE06 single point, 4 runs (164 atoms): 790 to 1,304 s each on 16 vCPUs (AMD EPYC, Intel Xeon)."]}